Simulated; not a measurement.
{"formula": "InCr(BO3)2", "space_group": "R-3", "property": "magnetocrystalline anisotropy and orbital moments", "method": {"name": "r²SCAN with spin–orbit coupling, in the projected form, by second variation", "program": "dft", "known_error": "On insulators with first-row d³ or high-spin d⁵ ions in our tests, it missed the measured anisotropy by up to 0.35 meV per magnetic atom. On eight of those in the DFT code, second variation missed by up to 0.13 meV, which was half of that crystal's measured value, and gave the wrong sign for one with a tiny anisotropy. r²SCAN has no unique form for spins that can tilt. On 60 random magnets with small cells, in the DFT code but with older PAW data and coarser k-meshes, the spin–orbit part in its multicollinear form, which we trust less, differed from the projected form's by a median of 21%, and had the other sign for 6. In the projected form, second variation came within 10% of self-consistent runs for 56 of the 58 of those that had both."}, "notes": ["These values belong to the calculated collinear order, which may well not be the real one, and another order would have others.", "The anisotropy is for 0 K, and includes the dipolar energy. We haven't tested the orbital moments against measurements.", "The remaining notes are on the crystal's structure and ground state.", "In our tests on oxides, the gap in r²SCAN with a U missed measured ones by 0.5 eV on average, and was about as often too wide as too narrow.", "r²SCAN+U can choose the wrong magnetic order, or give one to a crystal that really has none."], "caution": "Some of these results are doubtful; see the notes after them.", "values": {"anisotropy_constant_MJ_per_m3": -0.064, "anisotropy_energy_meV_per_magnetic_atom": -0.038, "easy_plane_at_right_angles_to": "c", "direction_is_clear_of_the_known_error": false, "spin_magnetisation_T": 0.37, "orbital_moments_μB": {"spins along c": {"Cr": -0.024}, "spins along a": {"Cr": -0.025}}}, "structure": {"cell": {"a": 4.711, "c": 14.91}, "sites": [["In", "3a", 0, 0, 0], ["Cr", "3b", 0, 0, 0.5], ["B", "6c", 0, 0, 0.2443], ["O", "18f", 0.0196, 0.3012, 0.2458]], "relaxed_in": "r²SCAN+U (U = 1 eV on Cr)", "starting_structure": "a calculated one, made by putting other elements into a structure from the Materials Project or the Crystallography Open Database and relaxing it with the learned potential PET-OMat"}, "ground_state": {"method": "r²SCAN+U", "program": "dft", "energy_above_hull_meV_per_atom": 0, "magnetic_order": "ferromagnetic", "kind_of_order_is_decided_in_this_method": false}, "notes_on_the_results": {"notes": ["Spin–orbit coupling is added to the collinear state by second variation. In r²SCAN the spin moments within atomic spheres are Cr 2.46 μB. This calculation leaves out the U, so its moments and gap differ from the ground state's. Without spin–orbit coupling, and on a rough k-mesh, the gap is about 3.2 eV.", "The spins come out lying in the plane at right angles to c. Along c they cost 0.0381 meV per magnetic atom more, so K = −0.064 MJ/m³. K is less than semilocal functionals usually miss by in an insulator, so which direction is easier isn't settled.", "In meV per magnetic atom, the energy along a less that along c is made of −0.0311 from spin–orbit coupling in second variation and −0.0070 from the dipolar fields between the atoms (without a sample's shape). Half the change in each element's spin–orbit energy is In −0.0031, Cr −0.0291, B +0.0000, O +0.0010. That splits what two elements cause together equally between them, and would add up to the first part if second order were exact.", "Orbital moments are means over a site's atoms, projected on orthogonalised (Löwdin) atomic orbitals, in second variation, and positive where parallel to the atom's spin.", "The anisotropy field 2|K|/M would be 0.44 T, but no field, magnetic hardness or energy product is given as a value, since K's sign isn't settled.", "The dipolar part is summed over the spin density of the run without spin–orbit coupling. It leaves out each atom's field on itself, taking an atom to be all the points that lie nearest to it. With touching spheres as the atoms, it would be −0.0090 meV per magnetic atom, in place of −0.0070.", "In its projected form, r²SCAN sees the spin density only along the direction that is being tested, so a tilt of the spins away from that direction has no exchange field.", "The finest k-mesh has 800 points, with a smearing of 0.05 eV. The directions are compared by their free energies at that smearing. The PAW data and the cutoff, of 594 eV, are the defaults of the DFT code.", "The remaining notes are on the crystal's structure and ground state.", "The magnetic order is undecided, since the lowest states are too close to rank with confidence.", "The gap depends on the order: in r²SCAN+U and on the same k-points, another state, with opposed spins and no net moment, has a gap that is 0.18 eV wider."]}, "run_times": {"this_property": ["r²SCAN single point (10 atoms, 100 k-points, spin-polarised): 19 s on 4 vCPUs (Intel Xeon).", "NumPy and SciPy, dipolar sum over the spin density: 10 s on 4 vCPUs (Intel Xeon).", "r²SCAN single point with force-theorem magnetic anisotropy, continued from the converged state (10 atoms, 100 k-points, 800-point k-mesh for the non-self-consistent bands, spin-polarised): 63 s on 4 vCPUs (Intel Xeon).", "Together these used 6.1 vCPU-minutes."]}}